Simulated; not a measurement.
{"formula": "BaCu2", "space_group": "P6/mmm", "property": "plasma frequency and Fermi velocity", "method": {"name": "r²SCAN", "program": "The DFT code and BoltzTraP2 26.3.1", "known_error": "In our tests on 28 metals, its plasma frequencies missed the measured ones by 13% in the median and were mostly too high, most of all in the magnets Fe and FeSn, at 1.7 and 2.6 times the measured."}, "notes": ["BoltzTraP2 interpolated the bands from 1365 irreducible k-points. The sums over the Fermi surface are at 300 K, without spin–orbit coupling. The plasma frequency is Drude's, unscreened. All electrons are taken to have one mean free path λ, which isn't calculated. Correlations that make electrons heavier are left out."], "structure": {"cell": {"a": 4.357, "c": 4.479}, "sites": [["Ba", "1a", 0, 0, 0], ["Cu", "2d", "1/3", "2/3", 0.5]], "relaxed_in": "r²SCAN", "starting_structure": "a calculated one, made by putting other elements into a structure from the Materials Project or the Crystallography Open Database and relaxing it with the learned potential PET-OMat"}, "values": {"plasma_frequency_eV": 4.12, "rms_fermi_velocity_1e5_m_per_s": 6.26, "resistivity_times_mean_free_path_1e-16_ohm_m2": 19.2, "lowest_plasma_frequency_eV": 3.61, "highest_plasma_frequency_eV": 4.35, "resistivity_times_mean_free_path_along_best_axis_1e-16_ohm_m2": 18.1, "resistivity_times_mean_free_path_along_worst_axis_1e-16_ohm_m2": 22.1}, "ground_state": {"method": "r²SCAN", "program": "dft", "energy_above_hull_meV_per_atom": 42, "magnetic_order": "none"}, "notes_on_the_results": {"notes": ["The plasma frequency is 4.35 eV in the ab plane and 3.61 along c, with a root mean square of 4.12. On their own k-mesh, these sums have 0.41 states per eV and atom at the Fermi level.", "The resistivity times λ is 18.1 × 10⁻¹⁶ Ω m² in the ab plane and 22.1 along c, with a harmonic mean of 19.2."]}, "run_times": {"this_property": ["r²SCAN single point with band energies, 6 runs (3 atoms, 9×9×9 k-mesh): from 7 s (bands at 96 k-points) to 11 s (bands at 320 k-points) on 4 vCPUs (AMD EPYC), summing to 54 s.", "r²SCAN single point with band energies (3 atoms, 9×9×9 k-mesh, bands at 1,365 k-points): 7 s on 16 vCPUs (AMD EPYC).", "BoltzTraP2, band interpolation and Boltzmann transport, 4 runs (3 atoms, 3 bands): from 9 s (216 irreducible k-points) to 19 s (1,365 irreducible k-points) on 4 vCPUs (Intel Xeon), summing to 49 s.", "Together these used 8.7 vCPU-minutes."]}}